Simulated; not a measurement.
{"formula": "Cu2MgCr4S8", "space_group": "R-3m", "property": "lattice thermal conductivity", "of": {"temperature_K": 600}, "method": {"name": "the phonons' Boltzmann equation with three-phonon, four-phonon and isotope scattering but none by spins, and wave-like tunnelling between branches, on forces from r²SCAN", "program": "The DFT code, phono3py 4.13 and FourPhonon 1.3, with our own scripts for the force constants", "known_error": "In our test of r²SCAN near 300 K on 7 crystals with such strongly damped phonons, it was typically a factor of 1.4 from the measured value, and mostly too low. None of those was a metal or a magnet, or held hydrogen."}, "notes": ["The crystal is taken as perfectly ordered, and any mixing of its elements on one kind of site, as in a solid solution, would usually lower the conductivity, and greatly if their masses differ widely.", "The conductivity is a mean over directions, for the perfect lattice as it is at 0 K, whether or not that survives to this temperature.", "The forces are those of the ferromagnetic state that was calculated, at 0 K. Heat that the spins carry is left out, and so is their scattering of phonons. That scattering would lower the lattice's part, above all where the spins are disordered. In our test at 300 K, MnF₂, MnO and MnTe, and NiO and Fe₂O₃ with a U, came out at 0.7 to 1.4 times their measured conductivities, but Cr₂O₃ at 3.4 times.", "The strongest bonds set the cubic forces' share, which says little of a loosely held atom.", "The carriers' medians are weighted by the heat that each mode carries, and that of the free path needn't be the product of the other two. These medians follow whichever modes still carry the heat, so more scattering can raise them.", "Branches are counted from the lowest at each wavevector.", "The phonons' mesh has 441 wavevectors, and a listed mode's share of the heat is that of all its equivalent wavevectors together. The modes nearest Γ also stand for the longer waves that the mesh misses, so their shares, and those of the lowest frequencies, depend on the mesh. The four-phonon rates are sampled at random, so the lifetime and share of a mode that is scattered mostly that way can be far off.", "Tunnelling between branches is in the conductivity, and is left out of the shares of the heat and of the medians.", "An element's sites are numbered in the order in which the structure lists them.", "The heat capacity and the diffusivity too are the vibrations' alone.", "Wavevectors q are in the reciprocal axes of the conventional cell.", "The remaining notes are on the crystal's structure and ground state.", "r²SCAN can choose the wrong magnetic order, or give one to a crystal that really has none."], "caution": "Some of these results are doubtful; see the notes after them.", "structure": {"cell": {"a": 6.999, "c": 17.822}, "sites": [["Cu", "6c", 0, 0, 0.1406], ["Mg", "3a", 0, 0, 0], ["Cr", "3b", 0, 0, 0.5], ["Cr", "9e", 0.5, 0, 0], ["S", "6c", 0, 0, 0.2635], ["S", "18h", 0.1576, 0.8424, 0.5852]], "relaxed_in": "r²SCAN", "starting_structure": "a calculated one from the Materials Project"}, "values": {"conductivity_W_per_m_K": 1.4, "conductivity_by_axis_W_per_m_K": {"a": 1.4, "b": 1.4, "c": 1.4}, "isotopically_pure_conductivity_W_per_m_K": 1.4, "conductivity_in_100_nm_grains_W_per_m_K": 1.2, "conductivity_by_axis_within_one_100_nm_grain_W_per_m_K": {"a": 1.2, "b": 1.2, "c": 1.2}, "frequency_below_which_heat_is_carried_in_100_nm_grains_cm-1": {"50%": 65, "90%": 220}, "percent_of_heat_by_the_lowest_three_branches_in_100_nm_grains": 52, "lattice_thermal_diffusivity_mm2_per_s": 0.57, "isochoric_heat_capacity_MJ_per_m3_K": 2.39, "heat_carriers": {"median_free_path_nm": 7.9, "median_speed_km_per_s": 3.2, "median_lifetime_ps": 2.5, "percent_of_heat_capacity_that_carries_half_the_heat": 0.53}, "frequency_below_which_heat_is_carried_cm-1": {"50%": 54, "90%": 200}, "percent_of_heat_by_frequency_cm-1": {"0 to 50": 45, "50 to 100": 19, "100 to 150": 18, "150 to 200": 7, "200 to 250": 3, "250 to 300": 3, "over 300": 3}, "percent_of_heat_by_branch": {"1": 20, "2": 30, "3": 10, "4": 0, "5": 5, "6": 4, "7 to 45": 32}, "modes_that_carry_the_most_heat": [{"branch": 2, "at": "q = (1/7, 0, 0)", "equivalent_wavevectors": 6, "frequency_cm-1": 28, "speed_km_per_s": 3.4, "lifetime_ps": 17, "percent_of_heat": 9.0}, {"branch": 3, "at": "q = (0, 0, 1/3)", "equivalent_wavevectors": 2, "frequency_cm-1": 45, "speed_km_per_s": 7.1, "lifetime_ps": 9.4, "percent_of_heat": 5.9}, {"branch": 2, "at": "q = (0, 1/7, 1/3)", "equivalent_wavevectors": 6, "frequency_cm-1": 39, "speed_km_per_s": 3.7, "lifetime_ps": 11, "percent_of_heat": 5.6}, {"branch": 2, "at": "q = (1/7, 0, 1/3)", "equivalent_wavevectors": 6, "frequency_cm-1": 40, "speed_km_per_s": 3.8, "lifetime_ps": 9.2, "percent_of_heat": 4.8}, {"branch": 1, "at": "q = (0, 1/7, 1/3)", "equivalent_wavevectors": 6, "frequency_cm-1": 35, "speed_km_per_s": 3.2, "lifetime_ps": 11, "percent_of_heat": 4.3}, {"branch": 1, "at": "q = (1/7, 0, 0)", "equivalent_wavevectors": 6, "frequency_cm-1": 27, "speed_km_per_s": 3.4, "lifetime_ps": 7.7, "percent_of_heat": 4.1}, {"branch": 2, "at": "q = (1/7, 1/7, 1/3)", "equivalent_wavevectors": 12, "frequency_cm-1": 55, "speed_km_per_s": 3.4, "lifetime_ps": 3.5, "percent_of_heat": 2.4}, {"branch": 1, "at": "q = (1/7, 0, 1/3)", "equivalent_wavevectors": 6, "frequency_cm-1": 35, "speed_km_per_s": 3.2, "lifetime_ps": 5.9, "percent_of_heat": 2.3}], "heat_capacity_weighted_anharmonic_linewidth_percent_of_frequency": 8.0, "that_linewidth_without_four_phonon_scattering_percent": 5.2, "cubic_forces_at_classical_thermal_displacements_percent_of_harmonic": 23, "four_phonon_percent_of_heat_carrying_phonons_scattering": 26, "tunnelling_percent_of_conductivity": 31}, "ground_state": {"method": "r²SCAN", "program": "dft", "energy_above_hull_meV_per_atom": 20, "magnetic_order": "ferromagnetic"}, "notes_on_the_results": {"notes": ["The force constants were fitted to the forces in 84 randomly displaced supercells, without the long-range forces of Born charges, which couldn't be calculated.", "The conductivity would be 33% higher without four-phonon scattering, and unchanged in the relaxation-time approximation.", "Our own correction for the longest sound waves, which phono3py's mesh samples poorly, gives 11% of the conductivity.", "The grains' walls are taken to scatter every phonon. The conductivity in grains includes 0.43 W/(m K) of tunnelling, which was calculated again with the walls' scattering added to the modes' widths. The values by axis within one grain include tunnelling.", "Tunnelling isn't calculated again for the mean values without four-phonon scattering and with one isotope of each element, but is held at 0.43 W/(m K).", "By the fitted force constants, the lowest optical mode at Γ is 82 cm⁻¹, moving the atoms mostly perpendicular to c, with 98% of its kinetic energy on Cu; and the lowest mode of the waves that double the cell, at q = (0, 0, 3/2), is 69 cm⁻¹, moving the atoms mostly perpendicular to c, with 62% of its kinetic energy on Cu, 22% on S (17% on S2) and 16% on Cr (16% on Cr2). A mode can be low because its atoms are heavy, so these shares needn't show which atom is held most loosely.", "At 600 K its phonons are strongly damped. Heat then also shifts their frequencies, which is left out, and can change the value by a third or more.", "A separate calculation of its harmonic spectrum, by frozen waves, found no imaginary mode at its own wavevectors.", "The remaining notes are on the crystal's structure and ground state.", "Learned potentials relaxed some other structures of this formula and put them higher, and DFT didn't calculate them, so one may still be lower.", "Without a U, the gap in r²SCAN of a compound with moments on an open d shell can be several times too narrow."]}, "run_times": {"this_property": ["Drawing of randomly displaced supercells: 2 s on 4 vCPUs (AMD EPYC).", "r²SCAN single point, 88 runs (spin-polarised): from 26 s (45 atoms, 24 k-points) to 2.8 min (75 atoms, 40 k-points) on 16 vCPUs, summing to 1.7 h.", "PBEsol+U single point, 13 runs (15 atoms, spin-polarised): from 7 s (3×3×3 k-mesh, light settings) to 33 s (50 k-points) on 4 vCPUs (AMD EPYC), summing to 4.0 min.", "PBEsol+U single point (15 atoms, 7×7×7 k-mesh, spin-polarised): 20 s on 16 vCPUs (AMD EPYC).", "PBEsol+U search for the lowest filling of the orbitals, 2 runs (15 atoms, 16 k-points, spin-polarised, light settings): 8 to 9 s each on 4 vCPUs (AMD EPYC).", "PBEsol+U relaxation, 2 runs (15 atoms, spin-polarised): 12 s (196 k-points, 2 steps) and 14 s (108 k-points, 5 steps) on 16 vCPUs (AMD EPYC).", "PBEsol+U single point with band energies, 2 runs (15 atoms, 7×7×7 k-mesh, spin-polarised): 17 s (bands at 19 k-points) and 35 s (bands at 66 k-points) on 16 vCPUs (AMD EPYC).", "phono3py and FourPhonon, phonon Boltzmann transport with three-phonon scattering and randomly sampled four-phonon processes, after a fit of force constants to given forces (15 atoms, 441 three-phonon q-points): 3.4 min on 16 vCPUs (AMD EPYC).", "Together these used 29 vCPU-hours."]}}